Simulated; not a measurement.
{"film": "amorphous GeSe", "guest": "Na", "method": "Plane-wave PAW DFT in our DFT code, at Γ, in fixed periodic cells with one added atom of the guest. Many starts were proposed by a learned potential, and r²SCAN found every structure here, with a cutoff of 330 eV, coarse grids and a held total spin. Energies are single points at those structures, with a free spin and the program's search for lower electronic states, in r²SCAN, r²SCAN+rVV10 and PBEsol at 570 eV, and in HSE06 and DD-PBE0 at 510 eV. (The cutoffs are smooth, and the program's warnings quote their upper ends, 10% higher.) Another method may prefer another site, spin or path than r²SCAN's. DD-PBE0 is PBE0 with 1/ε∞ of exact exchange, here 0.11. A full shell with a wide gap was tested for a magnetic state only in r²SCAN. There is no spin–orbit coupling, and no thermal or zero-point term. A cell's highest filled and lowest empty Kohn–Sham levels are given where they lie at the guest, shifted for its images, which can put them outside the gap.", "cells": "The film is modelled by 6 periodic cells, with no surface, which were chosen from 10 for a low energy and a wide gap. First a learned NEP potential quenched them from the melt at a median rate of about 0.5 K/ps under 0.3 GPa, and the learned PET-MAD-S 1.6 annealed those. r²SCAN, in an earlier build of our DFT code, then aged each by keeping whichever of over 100 local disturbances lowered it, and r²SCAN+rVV10 relaxed it to zero stress. This record uses 2 of them.", "check_against_measurements": "We found no measured energy of solution or charge level to check these against. In As₂Se₃, cells with Cu, Ag or Au are stablest at −1 at mid-gap, while tracers of all three drift as about +1 in the real glass. In HSE06, +1 lies under 0.1 eV higher (4% of the gap or less). The guest's Bader charge is nearly the same at both, so the glass holds the two further electrons. Ten ions' bonds in silica, two silicate glasses and As₂Se₃ were a mean of 3.7% from those in X-ray absorption, and mostly too long, which missed our mark of 3%. The measured ions have compensating charges nearby, which these lack, and six are in a glass of another composition.", "known_errors": "Cells scatter by a median 0.14 eV, and in 10 trials another seed's first search moved the stablest energy by a mean of 0.15 eV (each about 6% of a typical one), and at worst by 0.65 eV. In cells four times as large, 9 energies at charge +1 moved by a mean of 0.02 eV (about 1%), 16 at +2 by 0.10 eV (2%), and 10 at higher charges by 0.25 eV (5%), and at worst by 0.53 eV. About a tenth of charged sites have a potential that is centred away from the guest, and can be further off. VASP's r²SCAN, at the same structures, differed from 21 energies of solution by a mean of 0.04 eV (1.5%). A search twice as hard found a site over 0.1 eV lower for 16 of 81 charges, and ended that much higher for 3. Real films have rarer and deeper sites, and other defects, than a few small cells do, and their density may differ.", "film_alone": {"atoms_in_a_cell": {"Ge": 52, "Se": 52}, "density_g_per_cm3": 4.72, "r²SCAN_permittivity_at_Γ_as_a_median_of_three_cells": {"static": 15.19, "optical": 8.98}, "gap_at_Γ_eV": {"r²SCAN": 0.98, "r²SCAN+rVV10": 0.97, "PBEsol": 0.78, "HSE06": 1.33, "DD-PBE0": 1.3}}, "definitions": "An energy of solution is that of moving one atom from its own crystal (bcc Na, relaxed in each semilocal method on a dense mesh), or from the vacuum, to the lowest site found in a cell. Any electrons go to or from the middle of that method's gap. A real contact sets another Fermi level, and each eV higher adds the charge × 1 eV, so a negative energy needn't mean that the metal dissolves. A charge is the whole cell's, and needn't be the guest's oxidation state. Its images are corrected by Kumagai and Oba's scheme. Charges from 0 to +1 were tried. A learned potential relaxed over 100 starts in a cell, in its voids and its bonds, and at each charge r²SCAN relaxed the lowest few and some others. The guest replaces no atom, so a slow reaction with the film could end lower. A charge has values only if r²SCAN leaves no loose electron, hole or spin in the film in at least half of the cells, though the film's own bonds may take up or give a pair of electrons. A level under 0 or over the gap lies in a band. Two of the film's atoms count as bonded up to 0.33 Å over their covalent radii's sum, unless both are Si, Ge, B or P and they share two or more N, O or C neighbours. A bond is listed as broken or made only if their distance also changes by over 0.5 Å, and a metal's contacts with metals, Si or Ge aren't listed.", "stablest_charge_at_mid-gap": {"r²SCAN": "+1", "r²SCAN+rVV10": "+1", "PBEsol": "+1", "HSE06": "+1", "DD-PBE0": "+1"}, "its_mean_energy_of_solution_eV": {"from_its_crystal": {"r²SCAN": -1.78, "r²SCAN+rVV10": -1.88, "PBEsol": -1.7}, "from_the_free_atom": {"r²SCAN": -2.86, "r²SCAN+rVV10": -3.01, "PBEsol": -2.85, "HSE06": -2.71, "DD-PBE0": -2.64}}, "references'_moments_μB": {"the_free_atom": 1.0}, "methods_agree_on": {"the_sign_from_its_crystal": true, "the_sign_from_the_free_atom": true}, "by_charge": {"+1": {"mean_from_its_crystal_eV": {"r²SCAN": -1.78, "r²SCAN+rVV10": -1.88, "PBEsol": -1.7}, "mean_from_the_free_atom_eV": {"r²SCAN": -2.86, "r²SCAN+rVV10": -3.01, "PBEsol": -2.85, "HSE06": -2.71, "DD-PBE0": -2.64}, "r²SCAN_lowest_sites": {"cell 1": {"from_its_crystal_eV": -1.77, "charge_correction_in_that_eV": 0.1, "film's_bonds_changed": "none", "neighbours_Å": "Se 2.88, Se 3.02, Se 3.03, Se 3.04, Se 3.06, Se 3.23", "guest's_Bader_charge_e": 0.86, "cell's_moment_μB": 0, "atoms_within_3.6_Å_of_the_guest_xyz": "Se -1.28 0.78 2.47; Se -1.04 2.13 -1.87; Se 1.13 -2.30 1.61; Se 1.11 -0.52 -2.78; Se -2.48 -1.23 -1.31; Se 2.25 2.31 -0.14; Ge 3.18 -0.78 1.45"}, "cell 2": {"from_its_crystal_eV": -1.79, "charge_correction_in_that_eV": 0.11, "film's_bonds_changed": "none", "neighbours_Å": "Se 2.84, Se 2.86, Se 2.95, Se 3.01, Se 3.05", "guest's_Bader_charge_e": 0.85, "cell's_moment_μB": 0, "atoms_within_3.6_Å_of_the_guest_xyz": "Se 2.65 0.62 -0.80; Se -2.74 0.18 0.81; Se -1.41 0.29 -2.57; Se -0.52 -2.91 -0.58; Se -0.05 -1.16 2.81; Ge -0.84 3.47 -0.07"}}}}, "charges_with_no_value": {"0": "In r²SCAN a hole lies in the film, or in a new bond between its anions, in most or all of the cells."}, "run_times": ["the guest's starting places, by geometry alone, 2 runs: 8 to 9 s each on 4 vCPUs (AMD EPYC 9755).", "relaxations with a learned potential, and not DFT, 8 runs (105 atoms): 2 to 14 s each on one shared H100.", "relaxations at each charge, in r²SCAN at the searches' cutoff, in our DFT code, 2 runs (105 atoms): 45 to 57 s each on one H100.", "single points in r²SCAN, then r²SCAN+rVV10, then PBEsol, with the search for lower states, in our DFT code, 4 runs (104 to 105 atoms): 242 to 589 s each on 8 vCPUs (AMD EPYC, AMD EPYC 9755).", "single points in HSE06, then DD-PBE0, with the search for lower states, in our DFT code, 2 runs (104 atoms): 42 to 49 s each on one H200.", "single points in HSE06, then DD-PBE0, with the search for lower states, in our DFT code, 2 runs (105 atoms): 52 to 54 s each on one H100.", "relaxations of the film with the guest taken out, in r²SCAN at the searches' cutoff, in our DFT code, 2 runs (104 atoms): 114 to 164 s each on 4 vCPUs (AMD EPYC 9755).", "the free atom in r²SCAN, in our DFT code (1 atoms): 24 s on 8 vCPUs (AMD EPYC).", "the free atom in r²SCAN+rVV10, in our DFT code (1 atoms): 30 s on 8 vCPUs (AMD EPYC).", "the free atom in PBEsol, in our DFT code (1 atoms): 10 s on 8 vCPUs (AMD EPYC).", "the free atom in HSE06, in our DFT code (1 atoms): 23 s on 8 vCPUs (AMD EPYC).", "the free atom in DD-PBE0, in our DFT code (1 atoms): 38 s on 8 vCPUs (Intel Xeon).", "the guest's own crystal, relaxed in r²SCAN, in our DFT code (1 atoms): 10 s on 8 vCPUs (AMD EPYC).", "the guest's own crystal, relaxed in r²SCAN+rVV10, in our DFT code (1 atoms): 10 s on 8 vCPUs (AMD EPYC).", "the guest's own crystal, relaxed in PBEsol, in our DFT code (1 atoms): 8 s on 8 vCPUs (AMD EPYC)."]}